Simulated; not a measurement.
{"formula": "Cu2MgSnTe4", "space_group": "P-42m", "property": "relaxed structure and formation energy", "method": {"name": "r²SCAN+rVV10", "program": "dft", "known_error": "On compounds with a large volume per atom in our tests, it missed measured formation enthalpies by 0.06 eV per atom and volumes by 1.7% on average. Its competing phases and elements may have used one too. Put on one zero, their energies agreed within 0.13 meV per atom in nine of ten, but about one magnetic run in fifty ended in another state."}, "notes": ["A learned potential took the relaxation's first steps, and DFT finished it. No distortion of lower symmetry was looked for, except any that an order of spins or orbitals brings, so the crystal may be unstable against one.", "The values with spin–orbit coupling rest on a further run, with no atom moved. All the others leave it out.", "The hull is built from a list of measured and predicted phases of these elements, in the same method. Most of those were relaxed by a learned potential and then loosely by DFT, which in a few left the potential's cell as it was.", "In our tests the cohesive energies of 22 transition metals missed by 0.4 eV per atom on average, and a compound carries its elements' errors in proportion.", "The states at the Fermi level are averaged over about 0.1 eV.", "The formation energy is relative to fcc Cu, hcp Mg, grey Sn and trigonal Te.", "Our list of phases has no other structure of this formula, so none was compared.", "r²SCAN+rVV10 puts Cu's and Ag's filled d levels too high, so such a compound's gap is typically 0.6 to 1.1 eV too narrow, and can close."], "values": {"formation_energy_eV_per_atom": -0.348, "energy_above_hull_meV_per_atom": 35, "cohesive_energy_eV_per_atom": 3.29, "band_gap_eV": 0.0, "states_at_fermi_level_per_eV_per_atom": 0.08, "unenhanced_sommerfeld_coefficient_mJ_per_K2_per_mol_of_atoms": 0.19, "density_g_per_cm3": 5.49, "volume_Å3_per_atom": 29.5, "magnetic_order": "none", "formation_energy_with_spin_orbit_eV_per_atom": -0.342, "band_gap_with_spin_orbit_eV": 0.0, "states_at_fermi_level_with_spin_orbit_per_eV_per_atom": 0.06, "dimensions_of_bonding": 3, "is_polar": false, "nearest_neighbours_Å": {"Cu–Te": 2.57, "Mg–Te": 2.76, "Sn–Te": 2.81}, "neighbours": {"Cu": "4 Te at 2.57 Å [CuTe₄ tetrahedron, angles 105 to 117°]", "Mg": "4 Te at 2.76 Å [MgTe₄ tetrahedron, angles 103 to 113°]", "Sn": "4 Te at 2.81 Å [SnTe₄ tetrahedron, angles 104 to 112°]", "Te": "2 Cu at 2.57 Å, 1 Mg at 2.76 Å and 1 Sn at 2.81 Å"}, "lowest_mixture_of_other_formulas": [{"formula": "Cu5Sn2Te7", "space_group": "C2", "share_of_atoms": 0.7, "formation_energy_eV_per_atom": -0.16, "structure_is_from": "the Materials Project"}, {"formula": "MgTe", "space_group": "P6_3mc", "share_of_atoms": 0.25, "formation_energy_eV_per_atom": -1.029, "structure_is_from": "the Materials Project"}, {"formula": "SnTe", "space_group": "Fm-3m", "share_of_atoms": 0.05, "formation_energy_eV_per_atom": -0.283, "structure_is_from": "the Materials Project"}], "energy_above_that_mixture_meV_per_atom": 35}, "structure": {"cell": {"a": 6.187, "c": 6.165}, "sites": [["Cu", "2e", 0.5, 0, 0], ["Mg", "1b", 0.5, 0.5, 0.5], ["Sn", "1c", 0, 0, 0.5], ["Te", "4n", 0.2534, 0.2534, 0.2196]], "relaxed_in": "r²SCAN+rVV10", "before_relaxation": {"source": "a calculated one from the Open Quantum Materials Database", "space_group": "P-42m", "cell": {"a": 6.256, "c": 6.22}, "sites": [["Cu", "2e", 0.5, 0, 0], ["Mg", "1b", 0.5, 0.5, 0.5], ["Sn", "1c", 0, 0, 0.5], ["Te", "4n", 0.2545, 0.2545, 0.2194]]}}, "notes_on_the_results": {"notes": ["Through its 4 Te, Cu shares corners with 4 Cu (Cu–Te–Cu 116°), 4 Mg and 4 Sn. Through its 4 Te, Mg shares corners with 8 Cu and 4 Sn. Through its 4 Te, Sn shares corners with 8 Cu and 4 Mg.", "No lower state came from starting with parallel spins.", "It has no gap, as the valence and conduction bands overlap, by at least 0.45 eV.", "With spin–orbit coupling it has no gap, as the valence and conduction bands overlap by at least 0.49 eV. Without it there is none, as they overlap by at least 0.45 eV. The two overlaps come from different k-points, so a change in them needn't all be the coupling's."]}, "run_times": {"relaxation_and_ground_state": ["The learned potential PET-MAD, first guess at the structure, which DFT may not use (8 atoms): 10 s on 4 vCPUs (Intel Xeon).", "r²SCAN+rVV10 single point, 5 runs (8 atoms): from 16 s (36 k-points, spin-polarised) to 30 s (128 k-points, spin-polarised, light settings) on 4 vCPUs (AMD EPYC), summing to 1.8 min.", "r²SCAN+rVV10 relaxation (8 atoms, 150 k-points, 5 steps): 16 s on 16 vCPUs (AMD EPYC).", "r²SCAN+rVV10 single point with band energies, 2 runs (8 atoms, 200 k-points): 13 s (bands at 100 k-points) and 25 s (bands at 307 k-points) on 16 vCPUs (AMD EPYC).", "r²SCAN+rVV10 single point with band energies, 2 runs (8 atoms, 200 k-points): 20 s (bands at 12 k-points) and 32 s (bands at 16 k-points) on 4 vCPUs (AMD EPYC).", "r²SCAN+rVV10 single point with density of states (8 atoms, 5×5×5 k-mesh, 10×10×10 k-mesh for the density of states): 15 s on 16 vCPUs (AMD EPYC).", "r²SCAN+rVV10+SOC single point with density of states (8 atoms, 5×5×5 k-mesh, 10×10×10 k-mesh for the density of states): 45 s on 16 vCPUs (AMD EPYC).", "r²SCAN+rVV10+SOC single point with band energies (8 atoms, 5×5×5 k-mesh, bands at 13 k-points): 23 s on 16 vCPUs (AMD EPYC).", "Together these used 48 vCPU-minutes."]}}